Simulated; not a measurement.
{"step": "Al(CH3CH(CH2)CH3)3* → Al(CH3CH(CH2)CH3)2* + CH3CH(CH2)CH3*", "covered_by": "hfac*, 3 in the cell, or 1.6 a nm²", "abbreviations": {"CH3CH(CH2)CH3": "isobutyl, C4H9", "hfac": "hexafluoroacetylacetonate, C5HO2F6"}, "face": "θ-CuAl₂(001)", "about": "Part of a network of reactions for the thermal atomic layer deposition of CuAl2 on itself. The slab was cut from the crystal at rev-vdW-DF2's lattice (a = 6.044, c = 4.870 Å), and is 7.1 Å thick, with its lowest 55% of atoms held and Al outermost. In rev-vdW-DF2 it had the lowest surface energy of 29 endings of 9 low-index faces that aren't polar, each in its smallest cell, at chemical potentials midway between those of the film's equilibria with its two neighbouring solids. In rev-vdW-DF2's tests of this slab with Cl, CO and an adatom, a finer k-mesh than the energies' moved an energy of adsorption by up to 0.07 eV (5.8%), a wider cell (where the site was the same) by 0.02 eV (1.8%), and more held layers by 0.10 eV (8.0%), where the percentages are of those energies' mean size. The film is taken to be this form of the crystal, though it may grow in another, or be amorphous.", "method": "Plane-wave PAW DFT in our DFT code. rev-vdW-DF2 made the structures and vibrations, from starts that learned potentials proposed, and r²SCAN+rVV10, optB88-vdW and RPBE are single points on those structures. optB88-vdW is close kin to rev-vdW-DF2, so their agreement shows little. RPBE has no dispersion, so it binds large fragments too weakly, to the slab and to each other. A star marks what is adsorbed. Energies are electronic, with no zero-point energy unless they say so. PET-MAD ran with D3 dispersion. The slab is Al80Cu30, with its lowest 60 atoms held, in a cell of 1.83 nm² by 27.5 Å, with a dipole correction. Its k-mesh is 2×2 shifted for structures and 3×3 for energies, which are extrapolated from a Gaussian smearing of 0.2 eV. Each energy had a search for lower electronic states. rev-vdW-DF2's also tested for a magnet, and the other methods have spin only where it found one. In a bond or a structure the slab's atoms are marked (s) and the layer's (l), and z is from the slab's highest atom under the layer alone. Atoms count as bonded within 1.22 times the sum of their covalent radii plus 0.1 Å, and hollows of different stacking aren't told apart. Wavenumbers are with the slab held still, so by the reduced mass the stretch of a bond to one of its atoms is too low, by up to about half where that atom is much the lighter. The layer is held still too, so the stretch of a heavy atom's bond to one of its light atoms can be several times too low. The layer's copies are spectators, and whatever the equation names is added to them. Every structure has that same count, which stay whole on the slab but are arranged anew, and its energy is taken against the layer alone, as its own search arranged it, which needn't be the lowest way. What is added can squeeze the spectators into the rest of a small cell, which can cost more than on a wide face at this coverage. Only a metal atom that is added, bare or in a complex, may bond to spectators, and not if one of its ligands is their like. Any other bond to one counts as another species, and so as another step. Whether such a layer would form, or last at a process's temperature, isn't tested here. Each reactant and product is at its lowest found, in a cell of its own with the whole layer. But Al(CH3CH(CH2)CH3)3* was sought by landing the free molecule, so a lower form may lie behind a barrier. A path may pass through such a form, and the values still count from the given one.", "the_layer_alone_in_rev-vdW-DF2": {"copies_by_their_bonds": {"C to 1 Al; O to 1 Al; O to 2 Al": 1, "C to 1 Al; O to 2 Al (×2)": 1, "C to 1 Al (×2); C to 2 Al; O to 2 Al (×2)": 1}, "it_rebuilds_the_face": "It moves atoms of the slab by up to about 1.0 Å."}, "search": "The learned potential PET-MAD began 18 scans and 40 guesses with the bonds half made, tried tops in 64 further arrangements of the spectators, and refined the lowest. DFT tried 2 of its lowest paths, and a lower one may exist. Moves between sites, of the spectators too, are taken to be faster than the step.", "known_errors": ["Against 15 barriers of small molecules on Ru, Rh, Ir and NiAl, derived from measurements (three are those of functionals that match molecular beams, one of them RPBE), the mean absolute error was 0.41 eV (46% of the mean size) in rev-vdW-DF2, 0.50 (55%) in r²SCAN+rVV10, 0.35 (39%) in optB88-vdW and 0.16 (18%) in RPBE. On average rev-vdW-DF2 put the 7 from the gas 0.56 eV (77%) too low, the 5 splittings on the surface 0.29 eV (31%) too low and the 3 recombinations 0.28 eV (22%) too high. In rev-vdW-DF2, 29 differences between them of over 0.2 eV (0.87 on average) were 58% off, and 86% had the right sign. So rev-vdW-DF2 missed our pass mark (0.2 eV and 25%, with differences under 50% off and 85% right in sign). RPBE met it. Trends between faces are barely tested. No measured case had a halogen, a precursor or a large ligand, or was on Mo or a silicide.", "In all 26 whole reactions that were checked against tabulated enthalpies (of metal halides, carbonyls and RuO₄), all four methods put the way from the gaseous precursor to the film too far uphill, by a mean 1.6 to 1.9 eV a molecule (47% to 57% of the mean size). Their spread doesn't show this error, and how it's shared among the steps is unknown.", "That check is of clean faces. Among spectators only two values were checked, water's binding among O on Ru and CO's barrier to burning among O on Rh (with 0.44 of a layer, against the measured 0.5), and the mean absolute error was 0.18 eV (20% of the mean size) in rev-vdW-DF2, 0.33 (37%) in r²SCAN+rVV10, 0.18 (21%) in optB88-vdW and 0.27 (30%) in RPBE. These are too few for a pass.", "A lower arrangement may exist. A fragment that is no step's reactant has seldom had such a start.", "Of 161 random states and tops on covered faces, a search twice as long from another seed found one lower by over 0.1 eV for 29 (18%), by 1.12 eV at most, and only a higher one for 25. It found one for 1 of the 2 that had none.", "In 14 random cases with no spin in the narrower cells, VASP's r²SCAN+rVV10 gave the saddles' heights over their two ends within 0.008 eV of this program's on average (1.0% of their mean size), and 0.04 eV at worst."], "outcome": "On the lowest proposed path DFT found no saddle, and its start relaxed straight to the products. The top is no stationary point: DFT relaxed it with its reacting coordinates held where PET-MAD's path was highest, and with springs on any other bond within the adsorbate that was about to part. Its distances from the slab were held too, as a first relaxation slid away from that point or was otherwise unsound.", "top_above_the_reactants_eV": {"covered": {"rev-vdW-DF2": 0.33, "r²SCAN+rVV10": 0.03, "optB88-vdW": 0.44, "RPBE": 1.45, "range": "1.42 eV, 252% of their mean size (0.41 eV without RPBE)"}}, "top_above_the_free_molecule_eV": {"covered": {"rev-vdW-DF2": -0.52, "r²SCAN+rVV10": -0.94, "optB88-vdW": -0.82, "RPBE": 2.67, "range": "3.61 eV, 292% of their mean size (0.42 eV without RPBE)", "signs": "differ, but only by RPBE's"}}, "entrance": "PET-MAD pressed the molecule through the layer onto the slab and lifted it off in several ways, and DFT relaxed only the highest point of the lowest one or two, with the height of its centre held and springs that keep its bonds from stretching far, which can raise it. A point whose layer then moved by over 0.8 Å is passed over, so the easiest way in may be lower. It lay 5.7 Å from the slab, and at -0.09 eV against the free molecule in rev-vdW-DF2. So no clear barrier over the gas was seen, but the potential may hide one further in. The layer moved by up to 0.3 Å in that relaxation, so a point further in may lie higher.", "rates": {"about": "By transition-state theory, at kT/h over the highest in free energy of the top and the two sides, with no tunnelling, diffusion or count of equivalent paths. Where two fragments meet, a constant is per site, and is to be multiplied by both coverages. The adsorbate's atoms vibrate harmonically on a rigid slab, with imaginary modes and those under 50 cm⁻¹ raised to that, which understates the entropy of what is loosely bound. They leave out the layer's own vibrations and the entropy of its arrangements. The products apart have no energy here, so no rise to them is counted.", "°C": [200, 300, 400], "forward": {"rev-vdW-DF2_zero_point_change_to_the_top_eV": 0.08, "rev-vdW-DF2_prefactor_over_the_top_at_300_°C_per_s": "1.8e+10", "log10_rate_constant_per_s": {"rev-vdW-DF2": [5.9, 6.6, 7.1], "r²SCAN+rVV10": [9.1, 9.3, 9.4], "optB88-vdW": [4.8, 5.7, 6.4], "RPBE": [-6.0, -3.2, -1.3], "range": [15.1, 12.5, 10.7], "range_without_RPBE": [4.3, 3.6, 3.0]}}, "from_the_gas": {"about": "Of an ideal gas that is trapped at every collision, and then either leaves or takes this step, on 15 sites a nm². It assumes a free way to where the path begins, which may be a ready hole in the layer, so the real chance may be orders of magnitude lower.", "collisions_per_site_and_s_at_10_Pa": [5700.0, 5200.0, 4800.0], "log10_chance_per_collision_if_the_way_in_is_free": {"rev-vdW-DF2": [-5.3, -6.0, -6.4], "r²SCAN+rVV10": [-0.9, -2.3, -3.3], "optB88-vdW": [-2.1, -3.3, -4.1], "RPBE": [-39.2, -34.0, -30.3], "range": [38.3, 31.7, 27.0], "range_without_RPBE": [4.4, 3.7, 3.1]}}}, "in_rev-vdW-DF2": {"apart": {"Al(CH3CH(CH2)CH3)3*": "no bond to the slab"}, "along_the_path": {"top": {"eV_against_the_top_on_the_structures_mesh": 0.0, "parting_Al1–C15_Å": 2.67, "bonded": "Al to 3 Al and 1 Cu; C to 1 Al (×2)"}, "after": {"eV_against_the_top_on_the_structures_mesh": -1.39, "parting_Al1–C15_Å": 4.93, "bonded": "Al to 3 Al; C to 1 Al; Al to a spectator's O"}}, "at_the_top": {"bonds_to_the_slab_Å": {"Al1–Cu(s)": [2.48], "Al1–Al(s)": [2.63, 2.82, 2.94], "C2–Al(s)": [2.18], "C15–Al(s)": [2.05]}, "own_bonds_Å": {"Al1–C2": 2.19, "C2–C5": 1.56, "C5–C7": 1.53, "C5–C11": 1.52, "C15–C18": 1.54, "C18–C20": 1.52, "C18–C24": 1.53, "Al1–C28": 1.99, "C28–C31": 1.54, "C31–C33": 1.53, "C31–C37": 1.53}, "bader_charge_e": -0.35, "bader_charges_e": {"Al1": 1.84, "C2": -0.93, "C5": 0.07, "C7": 0.02, "C11": 0.02, "C15": -0.7, "C18": 0.08, "C20": 0.02, "C24": 0.02, "C28": -0.67, "C31": 0.09, "C33": 0.02, "C37": 0.02}, "work_function_eV": {"the_layer_alone": 5.11, "with_it": 4.57}, "wavenumbers_cm-1": "50 69 76 83 98 101 114 121 126 132 142 153 161 176 188 204 211 226 257 266 267 278 297 316 330 336 351 382 385 406 412 420 434 510 526 538 599 627 644 811 813 815 896 899 905 925 929 934 943 949 951 992 1006 1008 1045 1047 1059 1141 1145 1149 1154 1161 1163 1176 1186 1230 1283 1285 1287 1294 1302 1313 1349 1350 1352 1357 1361 1366 1375 1376 1380 1419 1428 1434 1439 1440 1442 1447 1451 1453 1459 1461 1465 2831 2864 2872 2881 2898 2900 2911 2919 2928 2934 2937 2939 2946 2951 2988 2995 3002 3005 3005 3026 3026 3027 3030 3058 3069 3070 3073", "to_the_nearest_spectators_Å": ["H14–F(l) 2.17", "H12–F(l) 2.28", "H30–F(l) 2.28"], "structure_Å": "Al1 0.00 0.00 0.96; C2 -1.09 -1.81 1.53; H3 -1.09 -2.80 1.02; H4 -0.14 -1.93 2.10; C5 -2.26 -1.81 2.55; H6 -3.04 -1.11 2.22; C7 -1.80 -1.41 3.95; H8 -2.66 -1.37 4.64; H9 -1.08 -2.15 4.34; H10 -1.31 -0.43 3.99; C11 -2.91 -3.19 2.64; H12 -3.72 -3.18 3.39; H13 -3.35 -3.51 1.68; H14 -2.17 -3.94 2.95; C15 -2.22 1.32 1.63; H16 -3.08 0.65 1.44; H17 -1.55 0.68 2.24; C18 -2.68 2.41 2.62; H19 -3.39 3.07 2.08; C20 -1.51 3.24 3.12; H21 -1.83 3.94 3.91; H22 -0.74 2.59 3.56; H23 -1.05 3.81 2.31; C24 -3.43 1.80 3.81; H25 -4.17 1.05 3.50; H26 -2.72 1.32 4.50; H27 -3.96 2.58 4.38; C28 1.09 0.52 2.54; H29 0.40 0.51 3.41; H30 1.34 1.57 2.39; C31 2.37 -0.25 2.94; H32 3.03 -0.33 2.06; C33 2.06 -1.66 3.44; H34 1.65 -2.32 2.66; H35 2.98 -2.14 3.79; H36 1.36 -1.63 4.28; C37 3.13 0.49 4.04; H38 4.05 -0.05 4.30; H39 3.41 1.51 3.74; H40 2.51 0.57 4.95; Cu(s) 0.01 0.56 -1.45; Al(s) -1.84 1.91 -0.29; Al(s) -1.61 -1.44 -0.55; Al(s) 1.82 -1.06 -0.91; F(l) -0.64 -5.46 2.76; F(l) -5.97 -3.42 3.11; F(l) 2.22 3.51 3.21"}}, "notes": ["On the clean face's lowest proposed path DFT found no saddle, as it only falls towards the products, so there is no top to compare.", "Al(CH3CH(CH2)CH3)3* is bound differently on the clean face (Al to 2 Al; C to 1 Al), so the two faces' values are of unlike states.", "In RPBE the reactant lies above the free molecule at this structure, so barriers and rates from that state mean little there."], "doubts": ["Some of these results are doubtful; see the notes after them."], "notes_on_the_results": {"doubts": ["Al(CH3CH(CH2)CH3)3*, with the layer, moves an atom of the slab by about 0.92 Å, so it doesn't simply lie on the face as that was cut.", "On PET-MAD 14 of 112 starts of Al(CH3CH(CH2)CH3)3* broke up, so it may split where it reaches the slab, as most of those starts put it in a ready hole in the layer. Its state is only the lowest that stayed whole.", "In rev-vdW-DF2 1 of 4 starts of Al(CH3CH(CH2)CH3)3* on the clean face didn't stay as they were. The lowest of those became Al(CH3CH(CH2)CH3)2* + CH3CH(CH2)CH3*, 0.08 eV above the given state, which may be short-lived."]}, "run_times": ["a search for a fragment's layers with the learned potential PET-MAD (208 atoms): 3,384 s on 16 vCPUs (AMD EPYC).", "anneals by molecular dynamics, and relaxations with a learned potential, and not DFT (152 atoms): 115 s on one shared H100.", "relaxations with a learned potential, and not DFT (152 atoms): 2 s on one shared H100.", "rev-vdW-DF2 relaxation of a slab in our DFT code, 5 runs (152 atoms): 135 to 579 s each on 16 vCPUs (AMD EPYC, Intel Xeon).", "rev-vdW-DF2 single point on a slab in our DFT code, with a search for lower electronic states, 2 runs (152 atoms): 69 to 231 s each on 16 vCPUs (AMD EPYC).", "a search for a fragment's poses with the learned potential PET-MAD (150 atoms): 2,524 s on 16 vCPUs (AMD EPYC).", "a search for a step's saddles with the learned potential PET-MAD, 2 runs (150 to 192 atoms): 2,842 to 4,479 s each on 16 vCPUs (AMD EPYC, Intel Xeon).", "a search for a fragment's poses among spectators with the learned potential PET-MAD (192 atoms): 5,544 s on 16 vCPUs (Intel Xeon).", "rev-vdW-DF2 search for a saddle and its ends in our DFT code, with the learned potential PET-MAD choosing the steps, 2 runs (192 atoms): 6,532 to 8,591 s each on 16 vCPUs (Intel Xeon).", "a run of our DFT code that needed more memory, 2 runs (152 to 192 atoms): 260 to 848 s each on 16 vCPUs (AMD EPYC, Intel Xeon).", "rev-vdW-DF2 single point on a slab in our DFT code, with a search for lower electronic states, 2 runs (152 to 192 atoms): 221 to 236 s each on 32 vCPUs (AMD EPYC).", "r²SCAN+rVV10 single point on a slab in our DFT code, with a search for lower electronic states, 2 runs (152 to 192 atoms): 349 to 547 s each on 16 vCPUs (AMD EPYC, Intel Xeon).", "optB88-vdW single point on a slab in our DFT code, with a search for lower electronic states, 2 runs (152 to 192 atoms): 121 to 281 s each on 16 vCPUs (AMD EPYC, Intel Xeon).", "RPBE single point on a slab in our DFT code, with a search for lower electronic states, 2 runs (152 to 192 atoms): 83 to 148 s each on 16 vCPUs (AMD EPYC, Intel Xeon).", "rev-vdW-DF2 relaxation of a held top in our DFT code, with the learned potential PET-MAD choosing the steps (192 atoms): 152 s on 16 vCPUs (AMD EPYC).", "rev-vdW-DF2 force constants of an adsorbate by finite differences in our DFT code, 7 runs (192 atoms): 839 to 3,600 s each on 16 vCPUs (AMD EPYC, Intel Xeon)."]}